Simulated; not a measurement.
{"formula": "Mg3MoN4", "space_group": "Pmn2_1", "property": "point defect", "of": {"defect": "O on N's site", "site": ["N", "4b", 0.2305, 0.6774, 0.5976]}, "method": {"name": "r²SCAN supercell at one k-point, searched from several starting structures in PBEsol, relaxed in VASP, given its energies by single points in our DFT code, corrected for its size, and set against HSE06's band edges", "program": "VASP 6.6.1 for the supercells' structures, with our DFT code for their energies, our DFT code for the band edges and the permittivity, and pydefect 0.10.1 for the correction", "known_error": "Twenty donors' levels were 0.15 eV from measured ones on average, but the seven deeper than 0.1 eV were 0.4 off and the worst 1.4; formation energies were 0.5 eV off for Schottky and Frenkel pairs, nearly all in halides, and a like calculation of neutral oxygen vacancies was 0.8 eV off. All those tests but the oxygen vacancies' had VASP's energies for the supercells, and not our DFT code's. The cells weren't relaxed again in our DFT code, which would usually change the energies only slightly. A capture's relaxation and emission peak are more sensitive to that."}, "notes": ["Each charge's spin was chosen at a k-point that splits degenerate levels, and in PBEsol unless another came close there, so a higher one may be the true one. Only the nearest neighbours are listed, so longer bonds may be left out. HSE06 often makes so wide a gap too narrow, by a few tenths of an eV or, in the widest, by over 2 eV, so levels may lie further from one edge or both than is given, and one just inside the true gap may be missed. The edges' error also passes into the formation energies of charged states, and of those with a shallow or localised carrier.", "The remaining notes are on the crystal's structure and ground state.", "The gap in r²SCAN is typically 20 to 30% too narrow, by our tests."], "caution": "Some of these results are doubtful; see the notes after them.", "values": {"host_band_gap_eV": 4.25, "stable_charges": [1, 0], "further_charges_may_be_stable": true, "transition_levels": [{"charges": "+1/0", "above_valence_band_eV": 3.32, "below_conduction_band_eV": 0.93}], "formation_energy_with_fermi_level_at_valence_band_top_eV": {"+1": -1.01, "0": 2.31}, "formation_energy_with_fermi_level_in_mid_gap_eV": 1.12, "growth_for_these_energies": {"chemical_potentials_from_elements_at_0_K_eV": {"O": -5.07, "N": -1.0}, "in_equilibrium_with": ["solid Mg₃N₂ from the Materials Project", "solid MgMoN₂ from the Materials Project", "solid MgO from the Materials Project"]}, "unpaired_electrons": {"+1": 0, "0": 1}, "capture_of_a_carrier": {"charge_before": 0, "captures": "hole", "zero_phonon_line_eV": 3.32, "relaxation_energy_eV": 0.82, "mean_phonon_energy_meV": 81, "huang_rhys_factor": 10.2, "classical_barrier_to_nonradiative_capture_eV": 1.91, "emission_peak_if_radiative_eV": 2.5, "emission_width_at_300_K_eV": 0.63}}, "structure": {"cell": {"a": 6.726, "b": 5.816, "c": 5.229}, "sites": [["Mg", "2a", 0, 0.1612, 0], ["Mg", "4b", 0.2476, 0.3309, 0.4993], ["Mo", "2a", 0, 0.8293, 0.4906], ["N", "2a", 0, 0.1351, 0.5969], ["N", "2a", 0, 0.8266, 0.1381], ["N", "4b", 0.2305, 0.6774, 0.5976]], "relaxed_in": "r²SCAN", "starting_structure": "a calculated one from the Materials Project"}, "ground_state": {"method": "r²SCAN", "program": "our DFT code", "energy_above_hull_meV_per_atom": 0, "magnetic_order": "none"}, "notes_on_the_results": {"notes": ["Charges from +1 to −1 were calculated, in a supercell of 64 atoms whose images lie 10.3 Å apart. There, at one mean-value k-point, away from Γ, VASP relaxed 13 defect structures with PBEsol, and then, with r²SCAN, the best at each charge that the defect held. A relaxation stops, often at its first step in the second functional, once it is predicted to gain under 4 meV more in the first or 8 meV in the second, and that gain is counted. One that runs out of steps may have up to 50 meV left. The size correction (after Kumagai and Oba) uses a static permittivity of 8.6 to 10.8 by axis. Of three sites it is on the one that is lowest at a charge of +1, by 0.00 and 0.01 eV in PBEsol. Its other charges were started only there, and on another site its levels may differ.", "Aligned by the mean electrostatic potential, HSE06's valence-band top lies 0.54 eV below r²SCAN's, and its conduction-band bottom 0.25 eV above r²SCAN's, whose gap is 3.46 eV with the supercell's settings. Unless it is said below, a deep level stays put while those edges move, so its depth changes by that edge's shift.", "The formation energies and levels are from single points in our DFT code with r²SCAN, at the same k-point, on the structures that VASP relaxed: the perfect cell's and the defect's at charges of +1, 0 and −1. The elements' energies are our DFT code's too, as the chemical potentials are. The structures, the spins, the orbitals that decide which states count and the relaxation that follows a capture are VASP's. So are r²SCAN's own gap and band edges above.", "At a charge of +1, it has 1 Mo at 1.95 Å and 3 Mg at 2.10 Å, where N had 1 Mo at 1.87 Å and 3 Mg at 2.10 Å. At a charge of 0, with one unpaired electron and 78% of the atoms' spin on one Mo, it has 3 Mg at 2.02 to 2.07 Å and 1 Mo at 2.07 Å, where N had 1 Mo at 1.87 Å and 3 Mg at 2.10 Å. At a charge of −1, with two unpaired electrons and 77% of the atoms' spin on one Mo, it has 3 Mg at 2.00 to 2.03 Å and 1 Mo at 2.11 Å, where N had 1 Mo at 1.87 Å and 3 Mg at 2.10 Å.", "By these energies the crystal can't form from N₂ at 1000 K and 1 bar (−1.03 eV for N), so the growth that needs the least of that gas is taken, whether or not it is the best.", "At a charge of 0 the defect can capture a hole from the valence-band top, which frees 3.32 eV. The atoms then move, by 1.6 amu^½ Å in mass-weighted distance, and give 0.82 eV to phonons, so the emission peaks at 2.50 eV. Of that relaxation, 0.21 eV is the correction for the cell's size, mostly for the ions' polarisation beyond it. The motion and its forces are only those within the cell. By the forces that set off that motion, the phonons' mean energy is 81 meV, and so the Huang–Rhys factor is 10. That makes the band 0.61 eV wide at half its height in the cold, and 0.63 eV at 300 K. The two states' parabolas cross 1.9 eV up, which is the classical barrier to capture without light. Any error in HSE06's gap passes into these energies. Stiff modes rule the phonons' mean energy, so the Huang–Rhys factor is a lower bound. In our tests in GaN, this method's emission peaks were 0.15 to 0.9 eV too low.", "At a charge of −1, but for the move of the conduction-band bottom to HSE06's, electrons are bound hardly more deeply than in the perfect crystal, if at all, and may lie on the host. So that charge isn't counted. Whether a charge more negative than 0 is stable isn't known, since that turns on an energy that this method can't give.", "These numbers aren't settled, and are only for information. With the Fermi level at the valence-band top, the formation energy came out at 6.38 eV at a charge of −1. Counted from the valence-band top, the runs put the level (0/−1) at 4.06 eV.", "With the Fermi level less than 1.01 eV above the valence-band top its energy is below zero, so it would form until it had pushed the Fermi level back.", "The remaining notes are on the crystal's structure and ground state.", "Learned potentials relaxed some other structures of this formula and put them higher, and DFT didn't calculate them, so one may still be lower."]}, "run_times": {"this_property": ["Our DFT code, r²SCAN single point, 5 runs: from 7 s (16 atoms, 48 k-points) to 71 s (64 atoms, 1 k-point, spin-polarised) on 4 vCPUs, summing to 2.4 min.", "Our DFT code, HSE06 single point with band energies (16 atoms, 36 k-points, bands at 6 k-points): 66 s on 16 vCPUs (AMD EPYC).", "Our DFT code, r²SCAN single point with band energies (16 atoms, 108 k-points, bands at 4 k-points): 15 s on 4 vCPUs (AMD EPYC).", "Our DFT code, r²SCAN DFPT Γ-point phonons, permittivity and Born charges with their ground state (16 atoms, 48 k-points, further k-points of its own for the field's response): 91 s on 4 vCPUs (Intel Xeon 6975P-C).", "pydefect, finite-size charge corrections, 16 runs: 2 s each on 4 vCPUs (AMD EPYC), summing to 32 s.", "Its runs, timed or not, include those on the perfect crystal, and any on an element, but not those behind its hull of competing phases."]}}